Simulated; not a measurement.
{"formula": "Mn6Ru6Ga3Ge", "space_group": "R-3m", "property": "Mössbauer parameters", "of": {"nucleus": "99Ru"}, "method": {"name": "r²SCAN", "program": "dft", "known_error": "In our tests its isomer shifts missed 11 measured ones by 0.06 mm/s on average, of a range of 1.9."}, "notes": ["The parameters are for atoms at rest. Velocities are for the γ ray of 89.4 keV. The coupling is eQVzz, for the excited level's tabulated quadrupole moment Q of +231 mb (Stone, IAEA, INDC(NDS)-0833, 2021). A site's number counts its element's sites in the structure's order.", "The hyperfine field rests on the calculated magnetic order, leaves out its orbital and dipolar parts, which can be as large, and isn't given as a value. In our tests on two oxides, with parallel spins, it was 0.9 and 2.9 times the measured one.", "The isomer shift is against Ru metal, from the density at the nucleus by a straight line that is fitted to the measured shifts of 11 sites. Four of those are complex ions, which we calculated in salts of our own choice. We haven't compared this nucleus's calculated couplings with measured ones.", "The gradients are those of the magnetic state, whose order, uneven filling of the orbitals or slight distortion can give a site a gradient or an asymmetry that the structure's symmetry forbids.", "The remaining notes are on the crystal's structure and ground state.", "r²SCAN can give a metal moments that are too large, or that the real one lacks, and can choose the wrong order.", "r²SCAN's large moments on Mn made several metals' volumes over 5% too large in our tests."], "structure": {"cell": {"a": 4.235, "c": 41.485}, "sites": [["Mn", "6c", 0, 0, 0.0627], ["Mn", "6c", 0, 0, 0.1247], ["Mn", "6c", 0, 0, 0.3739], ["Ru", "6c", 0, 0, 0.1872], ["Ru", "6c", 0, 0, 0.3116], ["Ru", "6c", 0, 0, 0.4371], ["Ga", "3a", 0, 0, 0], ["Ga", "6c", 0, 0, 0.2488], ["Ge", "3b", 0, 0, 0.5]], "relaxed_in": "r²SCAN", "starting_structure": "a calculated one, made by putting other elements into a structure from the Materials Project or the Crystallography Open Database and relaxing it with the learned potential PET-OMat"}, "values": {"sites": {"Ru1": {"isomer_shift_mm_per_s": -0.46, "quadrupole_coupling_mm_per_s": -0.15, "Vzz_1e21_V_per_m2": -1.87, "asymmetry": 0, "Vzz_axis": "along c (along its bonds to Ga and Mn)", "contact_hyperfine_field_T": null}, "Ru2": {"isomer_shift_mm_per_s": -0.4, "quadrupole_coupling_mm_per_s": 0.04, "Vzz_1e21_V_per_m2": 0.49, "asymmetry": 0, "Vzz_axis": "along c (along its bonds to Ga and Mn)", "contact_hyperfine_field_T": null}, "Ru3": {"isomer_shift_mm_per_s": -0.4, "quadrupole_coupling_mm_per_s": 0.1, "Vzz_1e21_V_per_m2": 1.32, "asymmetry": 0, "Vzz_axis": "along c (along its bonds to Ge and Mn)", "contact_hyperfine_field_T": null}}, "mean_isomer_shift_mm_per_s": -0.42}, "ground_state": {"method": "r²SCAN", "program": "dft", "energy_above_hull_meV_per_atom": 0, "magnetic_order": "antiferromagnetic"}, "notes_on_the_results": {"notes": ["At Ru1 the calculation gives a contact hyperfine field of size 5.3 T.", "At Ru2 the calculation gives a contact hyperfine field of size 5.6 T.", "At Ru3, a coarser mesh of k-points changes the quadrupole coupling by 0.01 mm/s.", "At Ru3 the calculation gives a contact hyperfine field of size 1.2 T.", "By Löwdin's projections, Ru1's d orbitals hold 7.53 electrons, and dxy + dx²−y² − (dxz + dyz)/2 − dz² is −0.05, with z along the axis of Vzz; Ru2's d orbitals hold 7.56 electrons, and dxy + dx²−y² − (dxz + dyz)/2 − dz² is +0.04, with z along the axis of Vzz; Ru3's d orbitals hold 7.56 electrons, and dxy + dx²−y² − (dxz + dyz)/2 − dz² is 0.00, with z along the axis of Vzz. These counts move charge from anions to cations, so they compare only between sites with like neighbours, and to about 0.03 electron. A positive imbalance makes Vzz more positive, but uneven p orbitals, which aren't counted, often outweigh it."]}, "run_times": {"this_property": ["r²SCAN single point with electric field gradients, 2 runs (32 atoms, spin-polarised): 58 s (361 k-points) and 71 s (169 k-points) on 16 vCPUs.", "r²SCAN single point (32 atoms, 256 k-points, spin-polarised): 2.4 min on 16 vCPUs (Intel Xeon).", "Together these used 73 vCPU-minutes."]}}